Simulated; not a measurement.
{"formula": "Y2RhCu", "space_group": "P2_1/m", "property": "electric field gradients and quadrupole couplings", "method": {"name": "r²SCAN", "program": "dft", "known_error": "In our tests on 74 crystals, 83 quadrupole couplings of various elements lay typically 10% from the measured ones, and within 25% four times in five, though small ones can be far off."}, "notes": ["The gradients are for atoms at rest. Vzz is the tensor's principal value of largest size. A coupling is the size of eQVzz/h, for the isotope's tabulated quadrupole moment Q (Stone, IAEA, INDC(NDS)-0833, 2021). A site's number counts its element's sites in the structure's order."], "caution": "Some of these results are doubtful; see the notes after them.", "values": {"sites": {"Y1": {"Vzz_1e21_V_per_m2": -1.8, "asymmetry": 0.3}, "Y2": {"Vzz_1e21_V_per_m2": 2.35, "asymmetry": 0.51}, "Rh": {"Vzz_1e21_V_per_m2": 4.46, "asymmetry": 0.38}, "Cu": {"Vzz_1e21_V_per_m2": 3.73, "asymmetry": 0.92, "Vzz_axis": "along c", "isotope": "63Cu", "quadrupole_coupling_size_MHz": 19.8, "highest_NQR_line_MHz": 11.2}}}, "structure": {"cell": {"a": 5.585, "b": 4.275, "c": 7.643, "beta": 110.32}, "sites": [["Y", "2e", 0.2184, 0.25, 0.4347], ["Y", "2e", 0.2256, 0.25, 0.9276], ["Rh", "2e", 0.6529, 0.25, 0.2855], ["Cu", "2e", 0.6505, 0.25, 0.7886]], "relaxed_in": "r²SCAN", "starting_structure": "a calculated one from the Open Quantum Materials Database"}, "ground_state": {"method": "r²SCAN", "program": "dft", "energy_above_hull_meV_per_atom": 0, "magnetic_order": "none"}, "notes_on_the_results": {"notes": ["By Löwdin's projections, Cu's d orbitals hold 9.71 electrons, and dxy + dx²−y² − (dxz + dyz)/2 − dz² is −0.02, with z along the axis of Vzz. These counts move charge from anions to cations, so they compare only between sites with like neighbours, and to about 0.03 electron. A positive imbalance makes Vzz more positive, but uneven p orbitals, which aren't counted, often outweigh it.", "At Y1, Y2 and Rh, a coarser mesh of k-points may change the gradient by up to a quarter, or by 0.04 × 10²¹ V/m² where it is small.", "Where the asymmetry is near 1, Vzz's sign and axis say little.", "The remaining notes are on the crystal's structure and ground state.", "Learned potentials relaxed some other structures of this formula and put them higher, and DFT didn't calculate them, so one may still be lower."]}, "run_times": {"this_property": ["r²SCAN single point with electric field gradients, 2 runs (8 atoms): 27 s (1,080 k-points) and 34 s (2,288 k-points) on 16 vCPUs.", "r²SCAN single point (8 atoms, 560 k-points): 15 s on 16 vCPUs (AMD EPYC).", "Together these used 20 vCPU-minutes."]}}